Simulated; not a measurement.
{"material": "amorphous SiO₂/largely crystalline HfO₂ with an oxide layer of 50% La and 50% Na", "family": "dipole layers between amorphous silica and largely crystalline hafnia", "design": {"dopant": "Na", "codopant": "La", "share": 50}, "added_cations_1e14_per_cm2": {"La": 3.63, "Na": 3.63}, "method": "Learned potentials made this structure. NEP89 quenched the two films, and PET-MAD relaxed them, and then, with every mass set to 25 u, melted the middle of the stack at 5000 K, held it at 3200 K for 4.5 ps, cooled it to 1400 K in 9 ps and then to 100 K, and relaxed it. r²SCAN at 500 eV (PAW, Γ point, dipole correction) then relaxed it for up to 12 steps, towards 0.12 eV/Å. Atoms tagged 0 stayed where the potentials put them, and those tagged 2 moved as one body. The undoped stacks' and crystalline oxides' values were calculated beforehand in the DFT code, with the same PAW files. A threshold shift is the vacuum step of a blank, which is the same stack with a layer of HfO₂, less this stack's.", "check_against_measurements": "This method missed its check: for six elements, differences between mean shifts were 0.32 V off, where 0.25 was allowed and predicting no change gives 0.44. That supports a large change's direction, and not its size. The other quantities are unchecked. No measured shift was compared for Na.", "limits": "There is no silicon channel, gate metal or fixed charge, and the layer was put at the interface by hand. The potentials have no explicit long-range electrostatics. PET-MAD's energies favour large dipoles more than r²SCAN's do, so it probably exaggerates differences between layers. The slab's free faces can set its gap. The melt's height is fixed by an assumed volume for each oxide, which the added thickness mostly repeats.", "note": "This is one small glass. Its step scatters from glass to glass by 0.6 to 1.2 V, depending on the layer, so only the mean of many is a prediction. A state's shares are as the DFT code divides it among the atoms, and another division would give other shares.", "zero_of_the_shifts": "The blank only adds HfO₂ to HfO₂, which should shift nothing, yet its vacuum step lies 0.26 ± 0.05 V from that of the stack with no layer, for an unknown cause. So the zero of these shifts is unsure by about that much, and those from the blank were mostly more negative than the measured ones.", "threshold_shift_of_all_cells_V": {"mean": -1.167, "standard_error": 0.083, "cells": 125, "mean_from_the_stack_with_no_layer": -0.897}, "r2SCAN": {"vacuum_step_hafnia_less_silica_eV": -0.64, "slab_gap_eV": 4.246, "highest_filled_state_shares": {"O": 0.94, "Si": 0.0, "Hf": 0.02, "La": 0.02, "Na": 0.01}, "lowest_empty_state_shares": {"O": 0.43, "Si": 0.0, "Hf": 0.56, "La": 0.01, "Na": 0.0}, "threshold_shift_V": -1.137, "largest_force_left_eV_per_angstrom": 0.091, "dopants": {"La": {"effective_coordination_number": 5.14, "oxygen_bond_angstrom": 2.444, "share_of_its_oxygens_on_Si": 0.5, "share_of_its_oxygens_on_Hf": 0.73}, "Na": {"effective_coordination_number": 4.23, "oxygen_bond_angstrom": 2.386, "share_of_its_oxygens_on_Si": 0.69, "share_of_its_oxygens_on_Hf": 0.5}}, "Si_O_Si_bridges": 41, "oxygens_on_one_Si": 14, "O_O_bonds": 0}, "structure_from_the_learned_potentials": {"cell_angstrom": [10.5, 10.5, 29.0], "elements": "O O Si O Si Si Si O O O O Si O O O O O O O Si O Si O Si O Si Si O O Si O Si O O O O O Si O O Si O Si Si O O Si O O O O Si Si O O O Si O Si O O O O O O O O Si O Si Si O O O O O Hf O O Hf Hf Hf O O Hf O O O O O Hf O O Hf Hf Hf Hf O O O O O Hf O Hf O O O Hf O O O O O O O Hf Hf Hf Hf Hf O Hf Hf O O O O O O Hf O O Hf O O O Hf O O Hf O O O La O Na La O La Na O Na O O Na O La O O", "tags": "1010111001001001011010101001001001000011101110100000010011100111011000101121211111112112222112121211112112212112222211111121211111112111122111111111111111111111", "positions_angstrom": [[6.882, 4.732, 10.525], [4.858, 1.587, 7.515], [5.089, 6.98, 9.347], [4.294, 5.002, 6.593], [1.697, 4.306, 12.501], [3.61, 2.375, 11.23], [5.413, 4.818, 11.264], [9.667, 4.363, 5.997], [8.791, 8.791, 8.141], [3.476, 1.386, 9.918], [9.619, 6.216, 7.661], [8.195, 3.984, 6.618], [4.541, 6.045, 10.545], [8.882, 0.385, 5.046], [7.023, 5.058, 6.262], [0.151, 3.911, 12.864], [2.601, 3.229, 5.781], [2.196, 3.174, 11.418], [7.331, 2.199, 10.174], [2.325, 1.642, 5.882], [5.533, 4.233, 18.214], [7.65, 1.052, 5.892], [5.304, 5.024, 12.854], [9.894, 7.629, 8.397], [7.06, 7.807, 12.13], [5.708, 5.776, 6.85], [1.197, 8.036, 6.121], [1.752, 5.704, 11.751], [0.794, 8.129, 7.719], [0.125, 5.529, 6.567], [5.886, 8.25, 9.866], [8.999, 10.402, 8.146], [2.305, 1.253, 7.485], [7.417, 6.648, 14.43], [0.942, 1.291, 5.14], [7.701, 0.554, 7.444], [5.988, 5.991, 8.437], [3.509, 1.893, 8.392], [4.643, 8.7, 12.21], [9.014, 5.968, 12.361], [8.164, 7.163, 13.107], [0.524, 9.231, 5.269], [6.006, 8.82, 11.393], [3.835, 10.184, 15.933], [2.416, 4.174, 13.951], [8.339, 3.732, 8.215], [8.245, 1.998, 13.516], [3.242, 3.494, 8.402], [4.696, 9.592, 6.958], [5.389, 7.23, 6.188], [7.774, 2.646, 5.839], [4.857, 0.524, 6.257], [4.173, 8.086, 6.866], [9.285, 3.945, 10.643], [3.883, 7.493, 8.359], [3.593, 0.827, 5.273], [7.911, 3.676, 9.808], [3.912, 5.637, 16.124], [9.26, 4.382, 12.21], [1.544, 5.079, 7.227], [6.196, 0.616, 5.358], [4.708, 3.462, 10.765], [4.019, 1.714, 12.605], [10.251, 7.48, 9.956], [0.556, 6.672, 5.5], [9.032, 0.32, 9.715], [10.18, 5.74, 15.405], [10.387, 0.167, 5.626], [2.803, 8.039, 6.005], [2.924, 4.26, 6.996], [7.889, 0.799, 10.775], [10.269, 0.291, 7.236], [5.16, 2.83, 20.656], [8.56, 1.013, 21.096], [6.163, 4.53, 22.13], [3.577, 7.785, 19.166], [1.888, 6.277, 23.107], [5.174, 6.262, 20.572], [9.351, 8.227, 13.366], [1.687, 5.635, 15.644], [6.559, 0.359, 15.74], [0.859, 8.913, 17.446], [0.874, 9.894, 12.927], [8.509, 8.07, 21.227], [9.573, 1.028, 22.885], [7.426, 2.722, 19.465], [1.819, 10.411, 18.491], [6.161, 1.03, 22.137], [8.359, 2.778, 23.232], [3.217, 8.028, 23.068], [7.051, 6.283, 21.512], [6.687, 10.278, 11.104], [7.338, 1.1, 17.499], [1.888, 9.774, 23.111], [4.17, 8.016, 21.267], [7.051, 2.779, 21.512], [8.347, 6.351, 16.238], [8.357, 6.272, 23.227], [7.962, 6.27, 19.555], [3.135, 0.961, 15.308], [9.791, 9.942, 18.376], [0.339, 4.876, 19.296], [9.575, 4.528, 22.872], [9.908, 2.494, 18.603], [5.684, 2.304, 18.26], [3.213, 1.026, 23.058], [0.136, 2.77, 22.169], [0.43, 9.764, 15.764], [7.051, 9.78, 21.515], [8.533, 4.388, 21.152], [2.65, 6.37, 21.242], [8.356, 9.774, 23.238], [0.135, 6.276, 22.171], [0.135, 9.774, 22.18], [6.16, 8.03, 22.139], [0.848, 4.523, 23.945], [4.112, 4.528, 21.17], [4.16, 1.078, 21.29], [3.647, 9.805, 18.7], [8.908, 4.333, 19.095], [9.858, 10.053, 14.217], [5.423, 2.285, 16.307], [9.573, 8.028, 22.881], [8.891, 8.136, 19.189], [3.215, 4.53, 23.057], [6.38, 6.789, 17.031], [2.972, 9.047, 16.717], [2.818, 9.792, 21.23], [3.975, 1.358, 19.129], [9.333, 7.697, 17.26], [4.809, 5.982, 17.847], [5.094, 9.781, 20.48], [0.848, 1.028, 23.954], [8.684, 0.922, 18.978], [8.366, 4.644, 17.23], [7.539, 9.666, 19.549], [8.014, 9.793, 15.148], [1.887, 2.775, 23.105], [0.847, 8.023, 23.952], [0.384, 7.88, 19.486], [1.673, 6.341, 19.327], [3.166, 4.832, 19.241], [1.599, 6.838, 17.351], [2.704, 2.758, 21.221], [4.619, 7.132, 14.162], [8.605, 1.032, 12.229], [2.209, 5.299, 9.674], [1.778, 2.806, 18.614], [8.143, 3.551, 13.052], [0.776, 7.772, 12.039], [3.174, 10.246, 13.064], [6.805, 1.667, 14.172], [1.34, 2.102, 14.7], [9.496, 1.65, 14.491], [4.933, 10.432, 17.219], [9.79, 3.415, 16.055], [4.983, 9.612, 14.909], [4.542, 3.088, 14.44], [2.359, 7.007, 14.244], [1.577, 3.75, 16.576]]}, "structure_after_r2SCAN": {"cell_angstrom": [10.5, 10.5, 29.0], "elements": "O O Si O Si Si Si O O O O Si O O O O O O O Si O Si O Si O Si Si O O Si O Si O O O O O Si O O Si O Si Si O O Si O O O O Si Si O O O Si O Si O O O O O O O O Si O Si Si O O O O O Hf O O Hf Hf Hf O O Hf O O O O O Hf O O Hf Hf Hf Hf O O O O O Hf O Hf O O O Hf O O O O O O O Hf Hf Hf Hf Hf O Hf Hf O O O O O O Hf O O Hf O O O Hf O O Hf O O O La O Na La O La Na O Na O O Na O La O O", "tags": "1010111001001001011010101001001001000011101110100000010011100111011000101121211111112112222112121211112112212112222211111121211111112111122111111111111111111111", "positions_angstrom": [[7.024, 4.802, 10.513], [4.858, 1.587, 7.515], [5.119, 7.015, 9.34], [4.294, 5.002, 6.593], [1.866, 4.393, 12.397], [3.732, 2.458, 11.185], [5.547, 4.87, 11.242], [9.667, 4.363, 5.997], [8.791, 8.791, 8.141], [3.562, 1.408, 9.92], [9.619, 6.216, 7.661], [8.195, 3.984, 6.618], [4.716, 6.162, 10.641], [8.882, 0.385, 5.046], [7.023, 5.058, 6.262], [0.325, 3.997, 12.801], [2.601, 3.229, 5.781], [2.284, 3.202, 11.34], [7.469, 2.264, 10.241], [2.325, 1.642, 5.882], [6.058, 4.474, 18.074], [7.65, 1.052, 5.892], [5.531, 5.018, 12.837], [9.894, 7.629, 8.397], [7.186, 7.867, 12.047], [5.708, 5.776, 6.85], [1.197, 8.036, 6.121], [1.824, 5.729, 11.54], [0.794, 8.129, 7.719], [0.125, 5.529, 6.567], [5.971, 8.304, 9.753], [8.999, 10.402, 8.146], [2.305, 1.253, 7.485], [7.734, 6.768, 14.324], [0.942, 1.291, 5.14], [7.701, 0.554, 7.444], [5.988, 5.991, 8.437], [3.509, 1.893, 8.392], [4.77, 8.784, 12.093], [9.177, 6.043, 12.227], [8.391, 7.277, 12.953], [0.524, 9.231, 5.269], [6.13, 8.869, 11.277], [4.204, 10.227, 15.823], [2.649, 4.308, 13.802], [8.339, 3.732, 8.215], [8.472, 2.075, 13.467], [3.242, 3.494, 8.402], [4.696, 9.592, 6.958], [5.389, 7.23, 6.188], [7.774, 2.646, 5.839], [4.857, 0.524, 6.257], [4.173, 8.086, 6.866], [9.46, 4.028, 10.549], [3.883, 7.493, 8.359], [3.593, 0.827, 5.273], [8.016, 3.728, 9.819], [4.341, 5.778, 15.96], [9.445, 4.47, 12.14], [1.544, 5.079, 7.227], [6.196, 0.616, 5.358], [4.82, 3.546, 10.682], [4.168, 1.849, 12.573], [10.272, 7.445, 9.935], [0.556, 6.672, 5.5], [9.121, 0.358, 9.69], [10.565, 5.921, 15.234], [10.387, 0.167, 5.626], [2.803, 8.039, 6.005], [2.924, 4.26, 6.996], [8.014, 0.842, 10.777], [10.269, 0.291, 7.236], [5.673, 3.02, 20.474], [9.085, 1.203, 20.923], [6.68, 4.724, 21.969], [4.035, 7.954, 19.032], [2.405, 6.47, 22.945], [5.682, 6.456, 20.416], [9.57, 8.368, 13.127], [2.049, 5.785, 15.485], [6.886, 0.441, 15.697], [1.255, 9.059, 17.239], [1.13, 10.017, 12.77], [9.022, 8.265, 21.067], [10.09, 1.222, 22.723], [7.937, 2.927, 19.322], [2.211, 10.618, 18.283], [6.678, 1.224, 21.976], [8.876, 2.971, 23.07], [3.734, 8.222, 22.907], [7.568, 6.476, 21.35], [6.803, 10.331, 11.037], [7.708, 1.278, 17.392], [2.405, 9.968, 22.949], [4.696, 8.194, 21.112], [7.568, 2.973, 21.351], [8.725, 6.523, 16.111], [8.874, 6.466, 23.066], [8.46, 6.446, 19.416], [3.499, 1.012, 15.215], [10.217, 10.114, 18.18], [0.83, 5.039, 19.165], [10.092, 4.722, 22.71], [10.378, 2.661, 18.409], [6.139, 2.547, 18.185], [3.73, 1.22, 22.896], [0.653, 2.964, 22.007], [0.765, 9.895, 15.559], [7.568, 9.974, 21.354], [9.054, 4.572, 20.994], [3.161, 6.54, 21.092], [8.874, 9.968, 23.076], [0.652, 6.469, 22.01], [0.652, 9.968, 22.018], [6.678, 8.224, 21.977], [1.365, 4.717, 23.783], [4.608, 4.727, 21.005], [4.683, 1.271, 21.142], [4.002, 9.988, 18.62], [9.4, 4.509, 18.932], [10.115, 10.149, 14.052], [5.68, 2.405, 16.302], [10.09, 8.222, 22.719], [9.36, 8.328, 19.028], [3.732, 4.724, 22.895], [6.819, 7.003, 16.952], [3.309, 9.118, 16.586], [3.297, 9.993, 21.036], [4.438, 1.515, 19.005], [9.773, 7.837, 17.109], [5.228, 6.17, 17.702], [5.592, 9.964, 20.372], [1.365, 1.222, 23.792], [9.141, 1.108, 18.796], [8.821, 4.814, 17.078], [8.014, 9.858, 19.399], [8.324, 9.871, 15.081], [2.404, 2.969, 22.943], [1.364, 8.216, 23.79], [0.851, 8.07, 19.319], [2.137, 6.523, 19.181], [3.66, 5.033, 19.066], [2.002, 6.956, 17.206], [3.228, 2.964, 21.074], [4.973, 7.232, 14.016], [8.77, 1.038, 12.212], [1.107, 4.812, 9.611], [2.237, 2.958, 18.433], [8.338, 3.606, 12.947], [1.09, 7.882, 11.874], [3.436, 10.341, 13.015], [7.052, 1.771, 14.158], [1.653, 2.025, 14.581], [9.765, 1.748, 14.39], [5.298, 10.452, 17.106], [10.194, 3.596, 15.826], [5.338, 9.668, 14.786], [4.763, 3.204, 14.44], [2.692, 7.122, 14.068], [2.013, 3.883, 16.4]]}, "run_times": ["melt and quench of 2 cells with the learned potential PET-MAD, 64 runs (160 atoms): 2,275 to 6,032 s each on 4 vCPUs (AMD EPYC, Intel Xeon).", "r²SCAN relaxation, 125 runs (160 atoms): 146 to 963 s each on 16 vCPUs (AMD EPYC, Intel Xeon).", "HSE06 single point, 4 runs (160 atoms): 442 to 851 s each on 16 vCPUs (AMD EPYC, Intel Xeon)."]}